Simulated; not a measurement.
{"defect": "Ge in place of Si", "passivant": "H", "place": "3.2 Å into the 4H-SiC from interface 1, the Si face, (0001), of 4H-SiC under nitrided SiO₂", "stack": "nitrided SiO₂ on the polar faces of 4H-SiC", "series": ["H beside an impurity on one Si site of 4H-SiC (at Si136) in a stack of nitrided SiO₂ on the polar faces of 4H-SiC, by the impurity"], "model": "The clean cell has 283 atoms and is 11.1 × 11.1 Å in the plane. It repeats 15 Å of 4H-SiC and 12 Å of amorphous SiO₂, with no vacuum. In the plane the 4H-SiC has r²SCAN's lattice constant (a = 3.078 Å). The film is one small, fully bonded network of about 2.3 g/cm³, which stands in for the glass. It has five N atoms near interface 1, but its band edges and permittivity are taken as the pure oxide's. Interface 1 has six Si–O and five Si–N bonds to the film, with one C adatom on three Si. Interface 2 has three C–Si and three C–O bonds to the film, with eight threefold N atoms in place of C. The cell is one of 48 networks that were annealed by switching bonds under a model of springs, with three H atoms on chosen sorts of site. The learned potential PET-MAD relaxed the lowest, and r²SCAN chose among eight for a low energy, a clean gap, a small field in the channel and a usual density. The cell was aged until 47 anneals and pushes with PET-MAD proposed nothing that r²SCAN put 0.01 eV lower. r²SCAN then relaxed its atoms and its period. A real interface has many local structures, and this is only one.", "method": "Plane-wave PAW DFT in our DFT code, with waves that fade out about a cutoff of 510 eV and end at 561, the one k-point (¼, ¼, ¼) and 0.01 eV of Gaussian smearing. The meta-GGA r²SCAN and the screened hybrid HSE06 each relaxed all the atoms, at a fixed lattice. The learned potential PET-MAD, which knows no charge, relaxed 50 starts of the bare defect and 74 with the passivant, and proposed their forms. Rough neutral single points, and then the relaxed states' orbitals, suggested which charges could be stable with the Fermi level between about -0.2 and 3.4 eV on HSE06's scale below. No charge past ±4 was tried, nor past ±2 in a cell that differs from the clean one only by an O atom or an added H. r²SCAN relaxed the likeliest forms, and any that were built by rule, with the charge +2, 0, −1 or −2 when bare and +3, +1, 0 or −1 with the passivant. In each charge that the bare defect or the passivated one held, it also relaxed any new form among the lowest two that another learned potential found from those forms and 32 or more distortions. For the bare and the passivated defect that search had two rounds, whose starts and forms are counted together, repeats included. The second had more and other distortions, and handed up to twice as many forms to r²SCAN. HSE06 relaxed the lowest of them, and further starts. Each charge's lowest state was then solved again with a free spin and a search for lower electronic states. A charge counts only if it stays at the defect, and its periodic images are removed by this study's own solution of Komsa and Pasquarello's model for layered dielectrics. The single points are only of the charges that HSE06 holds. So small a cell can't show a shallow level. A layer's band edges are calculated apart, in the same functional on a k-mesh, and lined up by the potential at its inner atoms. They are the bulk material's, and lack a thin layer's confinement, though a monolayer's are those of the lone sheet. A crystal's have r²SCAN's shift from spin–orbit coupling, which nothing else has, and a glass's lie in the tails of its bands. No energy has vibrations or temperature.", "known_errors": "Against 10 measured activation energies of H₂'s reaction with dangling bonds and of the H's loss, with zero-point terms, HSE06 was 0.35 eV off on average (16% of their size). That missed our marks, but beat predicting no change between like cases. The others' mean misses were: HISS 0.36 eV (17%), r²SCAN 0.39 eV (18%). At the Si and Ge of a channel, its barriers counted from H₂ in the gas were on average 0.33 eV too low (21%), and its energies to free an H atom 0.48 eV too high (18%). Some of the measured barriers count from H₂ dissolved in the oxide, which could move that first error by 0.1 eV (6%) either way. Those are all in Si, SiGe, SiC or SiO₂, and no other material's, passivant's or step's energy was checked. r²SCAN's anharmonic X–H stretches were on average 2.6% from 12 measured ones, some of them on free surfaces. That failed our check, as it did no better between like cases than predicting no change. Against 10 measured levels of dangling bonds at Si and SiC under SiO₂, HSE06 was 0.58 eV off on average (28% of the gap). That failed our check, as it did no better between like cases than predicting no change. On Si its +1/0 levels were on average 0.31 eV too low (28%), and its 0/−1 levels 0.13 eV too high (12%). On SiC those of a C adatom over a second-layer C, which may not be the measured centre, were 2.01 eV too high (62%). On the hollow site, which was tried afterwards, its +1/0 level was 0.43 eV too low (13%), and its 0/−1 level 0.92 eV too high (28%). Against 46 measured levels of main-group defects in bulk crystals, placed in the middle of such stacks' channels, HSE06 gave a value for 43, and was 0.13 eV off on average (7% of the gap). That missed our marks, but beat predicting no change between like cases. Against 24 measured levels of transition metals placed likewise, HSE06 was 0.18 eV off on average (13% of the gap). That passed our check. Against 9 measured levels in insulators, which are less surely assigned, HSE06 gave a value for 7, and was 0.54 eV off on average (8% of the insulator's calculated gap), mostly too low. That missed our marks, but beat predicting no change between like cases. Against 36 measured valence offsets at insulators, HSE06 was 0.73 eV off on average (36% of their size), mostly too low. That missed our marks, but beat predicting no change between like cases. HSE06's isotropic hyperfine couplings were a median of 22% from 9 measured ones. That missed our marks, but beat predicting no change between like cases. A 4×4 k-mesh moved r²SCAN's formation energies of seven defects by up to 0.03 eV (about 1%) in a stack on Si that is 12 Å wide, and a Si vacancy's by 0.18 eV (about 5%) in one of 11 Å. The search for forms had one round unless the method says two, and it can miss a lower one, above all in a glass. After one round, a harder search put some charge over 0.1 eV lower in r²SCAN in 18 of 70 random defects, by 0.55 eV on average (19% of those formation energies) and up to 1.3. After two, a third round did so in 8 of 50 others, by 0.47 eV on average (23% of those formation energies) and up to 1.0. A state with fewer than two unpaired electrons had our DFT code's light search for lower electronic states, and its standard one lowered none of 180 such states. In 139 defects, VASP's r²SCAN levels on the same structures differed by 0.02 eV on average (0.8% of the first layer's HSE06 gap). In 73 cases drawn at random, a wider search from another seed found a passivated form over 0.1 eV lower in r²SCAN for 21, by up to 3.44 eV (74% of its binding energy). In 69 cases, VASP's r²SCAN binding energy on the same structures differed by 0.03 eV on average (0.5%).", "notes": ["The lone interstitial: In HSE06's charge +1 it brings the new bonds Si106–H284 and C121–H284. In HSE06's charge −1 it brings the new bonds Si76–H284, Si81–H284, Si87–H284 and Si116–H284.", "Bare: Other charges were tried only in r²SCAN, which gave none that HSE06 took up. This cell can't show a shallow level.", "The interstitial H that some binding energies count from isn't at the named place in every charge. In HSE06 its charge −1 lies 7.1 Å into the 4H-SiC."], "conventions": "Edges, levels and orbitals count from each functional's own valence edge of 4H-SiC, where that layer comes nearest to the bare defect, though a lone interstitial inside that layer counts from the edge at its own place. A built-in field makes that edge vary with depth, which moves any energy that changes the charge. A binding energy is what it takes to remove the passivant, and a reaction energy is negative where passivation gives energy off. An energy at an edge or at mid-gap has the Fermi level there in 4H-SiC, and each defect in its lowest held charge. Atoms keep their numbers in the clean stack, added ones follow those, and z runs across the layers. Each near atom is at its periodic image nearest the defect, so a bond may cross the cell's edge. An IAO charge is an atom's charge in our DFT code's intrinsic atomic orbitals.", "band_edges_eV": {"HSE06": {"4H-SiC": {"valence": 0.0, "conduction": 3.13}, "amorphous SiO₂": {"valence": -2.52, "conduction": 4.95}}, "HISS": {"4H-SiC": {"valence": 0.0, "conduction": 3.67}, "amorphous SiO₂": {"valence": -2.9, "conduction": 5.64}}, "TASK": {"4H-SiC": {"valence": 0.0, "conduction": 2.96}, "amorphous SiO₂": {"valence": -2.35, "conduction": 6.15}}, "r²SCAN": {"4H-SiC": {"valence": 0.0, "conduction": 2.6}, "amorphous SiO₂": {"valence": -2.09, "conduction": 4.27}}, "G₀W₀ from HSE06, in the bulk crystal, on HSE06's scale, with no like correction to the defect's levels": {"known_error": "G₀W₀'s edges aren't shown to be better than the hybrids'. It has no vertex terms or vibrations, its gap of Si is 1.41 eV, or 26% over the 1.12 measured at room temperature, and a start from r²SCAN made seven crystals' gaps 6 to 15% narrower.", "4H-SiC": {"valence": -0.68, "conduction": 3.01}}}, "binding_energy_eV": {"against a free H atom": {"with both in charge 0": {"HSE06": -0.11, "HISS": -0.17, "r²SCAN": 0.1}, "at the valence edge": {"HSE06": 2.11, "HISS": 2.42, "r²SCAN": 1.83}, "at mid-gap": {"HSE06": 0.54, "HISS": 0.58, "r²SCAN": 0.53}, "at the conduction edge": {"HSE06": 1.18, "HISS": 1.24, "r²SCAN": 1.13}}, "against interstitial H, as found at one place 4.9 Å into the 4H-SiC": {"at the valence edge, where HSE06 gives that the charge +1": {"HSE06": 0.45, "r²SCAN": 0.51}, "at mid-gap, where HSE06 gives that the charge +1": {"HSE06": 0.45, "r²SCAN": 0.51}, "at the conduction edge, where HSE06 gives that the charge −1": {"HSE06": -0.05, "r²SCAN": -0.03}}}, "reaction_energy_at_mid-gap_eV": {"exchanging atoms with H₂ molecules": {"HSE06": 1.72, "HISS": 1.68, "r²SCAN": 1.81}}, "effect on the gap of 4H-SiC": {"bare, it is neutral across the gap; with the passivant, it has a deep level in the gap": ["HSE06", "HISS", "TASK", "r²SCAN"]}, "lowest_held_charges_as_the_Fermi_level_rises_through_that_gap": {"bare": {"HSE06": ["0"], "HISS": ["0"], "TASK": ["0"], "r²SCAN": ["0"]}, "passivated": {"HSE06": ["+1", "−1"], "HISS": ["+1", "−1"], "TASK": ["+1", "−1"], "r²SCAN": ["+1", "−1"]}}, "charge_transition_levels_eV": {"bare": "No deep level was found.", "passivated": {"+1/0, which are never the lowest together in HSE06": {"HSE06": 2.22, "HISS": 2.59, "TASK": 1.9, "r²SCAN": 1.73}, "+1/−1": {"HSE06": 2.03, "HISS": 2.43, "TASK": 1.77, "r²SCAN": 1.65}, "0/−1, which are never the lowest together in HSE06": {"HSE06": 1.85, "HISS": 2.26, "TASK": 1.64, "r²SCAN": 1.58}}}, "agreement_of_the_functionals": {"spread_of_the_binding_energy_at_mid-gap": "0.05 eV, or 9% of HSE06's binding energy", "all_give_the_reaction_with_the_elements_one_sign": true}, "bare_at_mid-gap_in_HSE06": [{"charge": "0", "net_spin_moment_mu_B": 0, "atoms": [{"atom": "Ge284", "bonds_angstrom": {"C121": 1.96, "C122": 1.961, "C131": 1.962, "C151": 2.057}, "bond_angles_degrees": [106.3, 107.2, 107.3, 110.8, 111.3, 113.5], "iao_charge": 0.88}], "new_bonds_angstrom": {"C121–Ge284": 1.96, "C122–Ge284": 1.96, "C131–Ge284": 1.96, "C151–Ge284": 2.06}, "largest_move_of_a_host_atom_angstrom": {"within 5 Å": 0.1, "beyond": 0.03}, "included_correction_for_periodic_images_eV": 0.0}], "passivated_in_HSE06": [{"charge": "+1", "net_spin_moment_mu_B": 0, "atoms": [{"atom": "Ge284", "bonds_angstrom": {"H285": 1.84, "C122": 1.874, "C131": 1.885, "C121": 1.885}, "bond_angles_degrees": [93.5, 95.5, 101.8, 118.0, 118.2, 119.5], "iao_charge": 1.0}, {"atom": "H285", "bonds_angstrom": {"C151": 1.109, "Ge284": 1.84}, "bond_angles_degrees": [171.8], "iao_charge": 0.11}], "new_bonds_angstrom": {"C121–Ge284": 1.89, "C122–Ge284": 1.87, "C131–Ge284": 1.89, "C151–H285": 1.11, "Ge284–H285": 1.84}, "largest_move_of_a_host_atom_angstrom": {"within 5 Å": 0.44, "beyond": 0.13}, "localised_orbitals": [{"eV": 2.65, "spin": "both", "filling": 0.0, "share_on_the_near_atoms": 0.72, "largest_shares": {"Ge284": 0.21, "H285": 0.14, "C151": 0.1, "C131": 0.04}}], "included_correction_for_periodic_images_eV": 0.07, "near_atoms_angstrom": {"H285": [-0.05, -0.08, 0.73], "Ge284": [0.03, -0.02, -1.11], "C151": [0.0, 0.01, 1.83], "C121": [-1.77, -0.54, -1.32], "C131": [1.36, -1.34, -1.28], "C122": [0.51, 1.77, -1.42], "Si166": [-1.25, 1.47, 1.92], "Si167": [1.81, 0.49, 2.03], "Si172": [-0.44, -1.81, 2.11], "C152": [-0.82, 2.87, 0.79], "Si139": [2.16, 2.2, -0.61], "Si137": [-0.85, 2.95, -0.94], "C159": [-2.93, 0.76, 1.24], "C154": [2.11, 2.19, 1.3], "C165": [-2.11, -2.19, 1.31], "Si106": [-1.74, -0.53, -3.24], "Si116": [1.34, -1.31, -3.21], "Si107": [0.48, 1.73, -3.29], "C91": [0.02, -0.05, -3.79]}}, {"charge": "0", "net_spin_moment_mu_B": 1, "atoms": [{"atom": "Ge284", "bonds_angstrom": {"H285": 1.785, "C122": 1.923, "C121": 1.932, "C131": 1.933}, "bond_angles_degrees": [102.3, 104.3, 106.7, 113.6, 113.7, 114.7], "iao_charge": 0.66}, {"atom": "H285", "bonds_angstrom": {"C151": 1.157, "Ge284": 1.785}, "bond_angles_degrees": [177.9], "iao_charge": 0.12}], "new_bonds_angstrom": {"C121–Ge284": 1.93, "C122–Ge284": 1.92, "C131–Ge284": 1.93, "C151–H285": 1.16, "Ge284–H285": 1.79}, "largest_move_of_a_host_atom_angstrom": {"within 5 Å": 0.66, "beyond": 0.2}, "hirshfeld_spins": {"Ge284": 0.33, "C151": 0.2, "H285": 0.05}, "hyperfine_couplings_MHz": [{"atom": "Ge284", "isotope": "Ge-73", "isotropic": -203.4, "principal_values": [-255.1, -177.6, -177.5]}, {"atom": "C151", "isotope": "C-13", "isotropic": 73.0, "principal_values": [46.9, 46.9, 125.3]}, {"atom": "H285", "isotope": "H-1", "isotropic": -70.2, "principal_values": [-108.8, -108.6, 7.0]}, {"atom": "C122", "isotope": "C-13", "isotropic": 24.3, "principal_values": [19.5, 19.6, 33.7]}], "localised_orbitals": [{"eV": 1.78, "spin": "up", "filling": 1.0, "share_on_the_near_atoms": 0.85, "largest_shares": {"Ge284": 0.23, "H285": 0.17, "C151": 0.17, "C131": 0.06}}, {"eV": 3.24, "spin": "down", "filling": 0.0, "share_on_the_near_atoms": 0.66, "largest_shares": {"Ge284": 0.17, "H285": 0.12, "C151": 0.11, "C131": 0.04}}], "included_correction_for_periodic_images_eV": 0.0}, {"charge": "−1", "net_spin_moment_mu_B": 0, "atoms": [{"atom": "Ge284", "bonds_angstrom": {"H285": 1.879, "C122": 1.972, "C131": 1.974, "C121": 2.001, "C151": 2.073}, "iao_charge": 0.9}, {"atom": "H285", "bonds_angstrom": {"Si167": 1.755, "Si139": 1.809, "Ge284": 1.879}, "bond_angles_degrees": [107.7, 111.0, 111.3], "iao_charge": -0.3}], "new_bonds_angstrom": {"C121–Ge284": 2.0, "C122–Ge284": 1.97, "C131–Ge284": 1.97, "Si139–H285": 1.81, "C151–Ge284": 2.07, "Si167–H285": 1.75, "Ge284–H285": 1.88}, "largest_move_of_a_host_atom_angstrom": {"within 5 Å": 0.14, "beyond": 0.05}, "localised_orbitals": [{"eV": 0.87, "spin": "both", "filling": 1.0, "share_on_the_near_atoms": 0.72, "largest_shares": {"H285": 0.25, "C154": 0.07, "C162": 0.05, "C121": 0.05}}], "included_correction_for_periodic_images_eV": 0.08}], "hydrogen's_vibrations_in_r²SCAN": {"charge": "+1", "harmonic_modes_of_its_H_with_all_other_atoms_held_per_cm": [575, 645, 2779], "their_zero_point_energy_eV": {"H": 0.248, "D": 0.175}}, "higher_forms_with_the_passivant": {"charge +1": {"r²SCAN": [{"eV_higher": 0.26, "net_spin_moment_mu_B": 0, "new_bonds_angstrom": {"C121–Ge284": 1.98, "C122–Ge284": 1.96, "C131–Ge284": 1.96, "Si144–H285": 1.74, "C151–Ge284": 2.08, "C159–H285": 1.11}, "broken_bonds_angstrom": {"Si144–C159": 2.5}}, {"eV_higher": 0.38, "net_spin_moment_mu_B": 0, "new_bonds_angstrom": {"C121–Ge284": 1.95, "C122–Ge284": 2.01, "C122–H285": 1.13, "C131–Ge284": 1.94, "Si137–H285": 1.69, "C151–Ge284": 2.05}}, {"eV_higher": 0.71, "net_spin_moment_mu_B": 0, "new_bonds_angstrom": {"C121–Ge284": 2.01, "C121–H285": 1.12, "C122–Ge284": 1.94, "C131–Ge284": 1.94, "Si144–H285": 1.77, "C151–Ge284": 2.06}}]}, "charge 0": {"r²SCAN": [{"eV_higher": 0.73, "net_spin_moment_mu_B": 1, "new_bonds_angstrom": {"C121–Ge284": 1.98, "C122–Ge284": 1.98, "C131–Ge284": 1.97, "Si139–H285": 1.84, "C151–Ge284": 2.1, "Si167–H285": 1.82}}]}, "charge −1": {"HSE06": [{"eV_higher": 0.08, "net_spin_moment_mu_B": 0, "new_bonds_angstrom": {"C121–Ge284": 1.97, "C122–Ge284": 2.0, "C131–Ge284": 1.97, "Si141–H285": 1.83, "Si150–H285": 1.8, "C151–Ge284": 2.07, "Si172–H285": 1.81, "Ge284–H285": 1.9}}], "r²SCAN": [{"eV_higher": 0.09, "net_spin_moment_mu_B": 0, "new_bonds_angstrom": {"C121–Ge284": 1.97, "C122–Ge284": 2.01, "C131–Ge284": 1.97, "Si141–H285": 1.82, "Si150–H285": 1.8, "C151–Ge284": 2.08, "Si172–H285": 1.83, "Ge284–H285": 1.89}}, {"eV_higher": 0.92, "net_spin_moment_mu_B": 0, "new_bonds_angstrom": {"C121–Ge284": 1.99, "C122–Ge284": 1.98, "C131–Ge284": 1.98, "C151–H285": 1.19, "Ge284–H285": 1.79}}]}}, "charges_tried_and_not_held_with_the_passivant": {"r²SCAN": {"+3": "a hole lay in the stack's own filled states, wholly or in part"}}, "run_times": ["r²SCAN relaxation in our DFT code, 20 runs (283 to 284 atoms): 42 to 168 s each on 16 vCPUs (AMD EPYC).", "search of the defect's forms with the learned potential PET-MAD, 6 runs (283 to 284 atoms): 333 to 948 s each on 16 vCPUs (AMD EPYC).", "r²SCAN single point with a search for lower states in our DFT code, 4 runs (283 to 284 atoms): 96 to 129 s each on 16 vCPUs (AMD EPYC).", "r²SCAN rough single points on the proposed forms in our DFT code, 14 runs (283 to 284 atoms): 27 to 136 s each on 16 vCPUs (AMD EPYC, AMD EPYC 9755, Intel Xeon, Intel Xeon 6975P-C).", "r²SCAN relaxation in our DFT code, 27 runs (283 to 284 atoms): 10 to 39 s each on one H100.", "relaxations with a learned potential, and not DFT, 14 runs (283 to 284 atoms): 6 to 16 s each on one shared H100.", "r²SCAN single point with a search for lower states in our DFT code, 4 runs (283 to 284 atoms): 12 to 18 s each on one H100.", "HSE06 relaxation in our DFT code, 6 runs (283 to 284 atoms): 188 to 584 s each on 16 vCPUs (AMD EPYC).", "HSE06 single point with a search for lower states in our DFT code, 6 runs (283 to 284 atoms): 32 to 36 s each on one H100.", "HSE06 relaxation in our DFT code, 6 runs (283 to 284 atoms): 14 to 21 s each on one H100.", "HISS single point with a search for lower states in our DFT code, 4 runs (283 to 284 atoms): 47 to 69 s each on one H100.", "HISS single point with a search for lower states in our DFT code (283 atoms): 56 s on one H200.", "TASK single point with a search for lower states in our DFT code, 4 runs (283 to 284 atoms): 12 to 14 s each on one H100.", "TASK single point with a search for lower states in our DFT code (283 atoms): 86 s on 16 vCPUs (AMD EPYC).", "r²SCAN displacements of hydrogen in our DFT code (284 atoms): 235 s on 16 vCPUs (AMD EPYC 9755).", "HSE06 relaxation in our DFT code (284 atoms): 21 s on one H200.", "HSE06 single point with a search for lower states in our DFT code, 2 runs (284 atoms): 29 to 39 s each on one H200."]}